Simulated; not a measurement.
{"formula": "Na2CrPa2Se6", "space_group": "P-1", "property": "refractive index and optical absorption", "method": {"name": "r²SCAN+rVV10 by independent particles, moved to HSE06's gap, without excitons, local fields, phonons or spin–orbit coupling", "program": "dft", "known_error": "We have no test on magnets, and in our tests on 54 other crystals with direct gaps over 1.2 eV, it missed the refractive index measured below the gap by 3% on average."}, "notes": ["Spin–orbit coupling, which is left out, splits a partly filled f shell, and may change the gap and this spectrum markedly.", "HSE06 can open a false gap in a magnetic chalcogenide, pnictide or intermetallic compound of V, Cr, Fe, Co or Ni that is really a metal, or make a real gap far too wide: in one of our tests three times the measured one.", "The onsets share the error of HSE06's gap. We have no test on such magnets, and in our tests on four magnetic dioxides of actinides HSE06 missed the measured gap by 0.3 eV on average.", "The remaining notes are on the crystal's structure and ground state.", "Few compounds of Pa have been made, so a missing competing phase is likelier than usual.", "A partly filled 5f shell has several states in r²SCAN, and a calculation can end in one that is up to 0.1 eV per atom above the lowest, with another gap and another ranking of the magnetic orders. An order of the 5f electrons can distort a crystal far more here than it really does: in our tests it strained a cubic one by 3.5%.", "r²SCAN puts the filled 5f levels of protactinium too high and the empty ones too low, so the real gap may be much wider than r²SCAN's.", "With spin–orbit coupling a gap in r²SCAN+rVV10 is usually too narrow, so it needn't be nearer the real one than the gap without.", "r²SCAN+rVV10 can choose the wrong magnetic order, or give one to a crystal that really has none.", "r²SCAN puts the magnetic metals Cr, Fe and Co too low in energy beside many of their compounds, so this crystal's energy above the hull may be too high."], "caution": "Some of these results are doubtful; see the notes after them.", "structure": {"cell": {"a": 7.008, "b": 7.04, "c": 7.256, "alpha": 71.66, "beta": 80.39, "gamma": 61.07}, "sites": [["Na", "2i", 0.3317, 0.8371, 0.4959], ["Cr", "1a", 0, 0, 0], ["Pa", "2i", 0.3344, 0.3356, 0.998], ["Se", "2i", 0.0012, 0.7643, 0.7816], ["Se", "2i", 0.3211, 0.0707, 0.7777], ["Se", "2i", 0.338, 0.5771, 0.2424]], "relaxed_in": "r²SCAN+rVV10", "starting_structure": "a calculated one from the Alexandria database"}, "values": {"refractive_index_at_long_wavelengths": 2.38, "electronic_permittivity": 5.64, "refractive_index_at_589_nm": 2.41, "refractive_index_at_589_nm_by_polarisation": {"at 31° from b": 2.28, "nearly perpendicular to the ab plane": 2.31, "at 59° from a": 2.69}, "birefringence_at_long_wavelengths": 0.311, "birefringence_at_589_nm": 0.407, "abbe_number": null, "onset_of_direct_absorption_at_1_per_μm_eV": 1.98, "onset_above_band_gap_eV": 0.02, "onset_of_direct_absorption_at_10_per_μm_eV": 3.43, "direct_absorption_at_589_nm_per_μm": 5.2, "efficiency_of_an_ideal_solar_cell_0.5_μm_thick_by_direct_absorption_percent": 20.8}, "ground_state": {"method": "r²SCAN+rVV10", "program": "dft", "energy_above_hull_meV_per_atom": 70, "magnetic_order": "antiferromagnetic"}, "notes_on_the_results": {"notes": ["Every transition is moved up by 1.58 eV, which makes the least direct gap 1.98 eV, as in HSE06. That is also its band gap, to within 0.02 eV.", "The transition across r²SCAN+rVV10's least direct gap is forbidden or nearly so: its Kane energy 2|p|²/m is under 0.01 eV. No transition at that point up to 3.0 eV higher has a mean Kane energy of 1 eV.", "Some polarisation reaches 1 per μm at 1.98 eV, and at 2.35 eV all of them do, a spread of 0.36 eV. The first polarisation lies at 30° from b and the last at 38° from c, 33° apart. In between, the strongest absorption falls back to 1.0 per μm, at 2.22 eV.", "Up to 9 eV, the mean ε₂, smoothed by 0.1 eV, has peaks of 0.83 at 2.1 eV, 1.6 at 3.5 eV, 7.3 at 5.3 eV and 7.0 at 8.7 eV.", "Light of 589 nm lies above the direct gap, so the index there is the real part of a complex one, which we haven't tested and which can change fast with the wavelength. The mean index rises by 0.0879 from 656 to 486 nm, for an Abbe number of 16.1, which doesn't count, since the crystal absorbs at or near those wavelengths.", "Sunlight (AM1.5G) offers 15.3 mA/cm² above the band gap of 1.97 eV, of which a film 500 nm thick on a mirror, with no reflection at its front, absorbs 13.6. With only the radiative loss of a perfect absorber with that gap, a film's efficiency would be 20.8%. That is as uncertain as the absorption near the edge.", "The shift exceeds the gap that it corrects, so the strength of the absorption near the edge is uncertain. Where that absorption is strong, the index is uncertain too, even at long wavelengths. In a magnet one shift for all transitions is crude, and those within an ion's own shell, which colour many such crystals, are missing. With Pa, spin–orbit coupling could lower the edge by anything from almost nothing to about 1.2 eV, and no value from this spectrum is corrected for that. If p, d or f levels of Pa form a band edge, spin–orbit coupling mixes them, which can brighten a weak or forbidden transition, though not one that parity forbids, and can shrink the spread between polarisations. r²SCAN+rVV10 misplaces the f levels of Pa, so the transitions from or to them are unreliable.", "The remaining notes are on the crystal's structure and ground state.", "The crystal's relaxation began in space group C2/m with 11 atoms in the primitive cell, and didn't keep that symmetry.", "The ground state's moments on protactinium are the spins alone, without the orbital moments that spin–orbit coupling brings. The real moments on protactinium, and their order, may be quite different, or they may vanish.", "Against the structure on which the magnetic orders were first compared, the lowest one's relaxation strains the crystal by up to 2.6% and shifts atoms by up to 0.13 Å.", "The ground state's band edges weren't searched for again with spin–orbit coupling, so its gap with that may be too wide."]}, "run_times": {"this_property": ["HSE06 single point with band energies, 2 runs (22 atoms, 12 k-points, bands at 6 k-points, spin-polarised): 20 to 36 min each on 16 vCPUs (AMD EPYC).", "PBEsol+U single point, with its SCF unconverged (22 atoms, 4 k-points, spin-polarised): 40 s on 4 vCPUs (AMD EPYC).", "PBEsol+U single point, 2 runs (22 atoms, 4 k-points, spin-polarised): 9 s to 2.4 min each on 4 vCPUs (AMD EPYC).", "PBEsol+U search for the lowest filling of the orbitals (22 atoms, 4 k-points, spin-polarised, light settings): 3.4 min on 4 vCPUs (AMD EPYC).", "r²SCAN+rVV10 single point with independent-particle optics, 2 runs (22 atoms, 72 k-points, spin-polarised): 2.3 min (1 k-point for the optics, 86 empty bands) and 47 min (165 empty bands, k·p interpolation between the k-points) on 16 vCPUs (AMD EPYC).", "Together these used 29 vCPU-hours."]}}